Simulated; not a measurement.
{"material": "amorphous Ni₅₂Hf₃₅Al₁₃", "family": "amorphous metals", "design": {"base": "Ni", "second": "Hf", "second_percent": 35, "third": "Al", "third_percent": 13, "fourth": null, "fourth_percent": 0}, "nominal_atomic_percent": {"Al": 13.0, "Hf": 35.0, "Ni": 52.0}, "method": "One cell of this glass, which learned potentials quenched from the melt and DFT then relaxed. One cell's values scatter about the glass's. So fast a quench leaves more disorder than a real glass has, and the composition may really crystallise or unmix. VASP then calculated the cells in r²SCAN at one k-point, without spin. A cell counts as relaxed if no force is over 0.15 eV/Å. A learned potential proposes how the ions follow a strain, and directions in which it slides are pinned. That can leave one cell's modulus a fifth too high. The moduli are Voigt's averages, an upper bound. Neighbours are counted within the mean of their solid-angle shells, and their means are over the atoms. The mean bond length is over all those pairs. The check against measurements used each kind of bond's median instead, and not this mean. The formation energy is from the elements' crystals and molecules, whose runs had their own cutoff and k-meshes, with no correction.", "check_against_measurements": {"summary": "Against measurements on amorphous metals, this method's mean error, and its root-mean-square error in a change, were: density 3% high and 9% (31 cases); Young's modulus 9% low and 17% (58 cases, and 2 with no value). Over amorphous materials of all sorts, they were 1% high and 2% for 50 bond lengths, and 1% high and 13% for 53 coordination numbers. No formation energy or thermal conductivity was compared. Magnetisations were compared almost only for alloys rich in Fe, Co and Ni. The spins start parallel, so a dilute alloy can keep a moment here and really be no ferromagnet, as Co₄₅Y₅₅ did, with 0.12 T.", "properties": {"density": {"bar": "missed, with an error in a change of 9%, against a bar of 5.5% and 80% for predicting no change", "least_change_taken_as_resolved": "10%"}, "Young's modulus": {"bar": "missed, with an error in a change of 17% (20% among films), against a bar of 11% and 81% for predicting no change", "least_change_taken_as_resolved": "22%"}}}, "atoms_in_the_cell": {"Al": 14, "Hf": 36, "Ni": 54}, "density_g_per_cm3": 10.786, "youngs_modulus_gpa": null, "mean_coordination": 12.192, "mean_bond_length_angstrom": 2.797, "formation_energy_ev_per_atom": -0.422, "bulk_modulus_gpa": null, "shear_modulus_gpa": null, "failures": [], "structure_from_the_learned_potential": {"cubic_cell_side_angstrom": 11.54, "positions_angstrom": {"Al": [[5.26, 3.304, 6.288], [11.095, 8.885, 10.676], [6.054, 1.026, 11.387], [3.637, 5.345, 6.377], [0.142, 0.04, 4.89], [7.14, 8.348, 6.498], [9.789, 8.88, 1.546], [7.44, 4.007, 7.851], [1.88, 1.034, 0.926], [9.48, 2.116, 2.873], [7.545, 6.399, 4.391], [3.186, 0.366, 8.276], [0.87, 3.241, 3.727], [11.042, 7.723, 3.838]], "Hf": [[2.772, 1.069, 3.644], [7.793, 11.113, 1.58], [3.981, 10.679, 1.024], [5.67, 1.879, 8.723], [10.798, 11.356, 0.684], [2.097, 6.104, 3.889], [8.068, 11.46, 9.697], [7.163, 4.665, 10.862], [9.909, 2.111, 7.971], [4.779, 0.615, 5.902], [6.516, 8.738, 9.32], [10.338, 5.04, 4.192], [1.238, 2.168, 6.498], [3.008, 3.458, 8.761], [9.125, 10.933, 6.534], [11.358, 3.068, 0.862], [8.286, 9.161, 3.907], [1.793, 9.213, 4.699], [4.284, 9.49, 7.245], [1.271, 5.429, 10.92], [1.1, 8.231, 1.516], [9.548, 8.43, 8.289], [6.672, 2.899, 1.952], [10.018, 6.244, 0.314], [5.152, 4.849, 3.787], [7.227, 7.752, 0.985], [4.812, 7.807, 4.74], [1.19, 9.511, 8.268], [7.373, 0.761, 4.467], [3.019, 3.83, 1.753], [3.074, 6.839, 8.836], [7.931, 3.545, 5.061], [4.303, 7.836, 0.048], [0.216, 6.905, 6.543], [0.915, 1.006, 9.737], [9.962, 5.306, 8.73]], "Ni": [[5.186, 6.984, 2.402], [5.146, 2.324, 3.935], [9.135, 4.236, 1.798], [9.335, 7.576, 5.567], [9.54, 11.391, 3.619], [1.848, 8.083, 10.654], [2.729, 7.554, 6.405], [6.656, 10.81, 7.329], [8.479, 1.936, 0.49], [3.136, 3.45, 4.73], [5.159, 4.729, 8.473], [3.6, 1.0, 10.542], [7.392, 6.444, 8.17], [11.227, 9.932, 3.137], [0.22, 3.388, 9.452], [10.028, 1.795, 5.359], [2.846, 6.3, 1.399], [8.752, 9.388, 10.939], [3.445, 9.691, 9.789], [5.669, 6.492, 9.995], [1.808, 10.608, 2.373], [4.272, 1.667, 1.413], [2.259, 2.97, 11.12], [3.727, 5.146, 10.716], [0.196, 1.085, 2.767], [1.179, 5.058, 8.044], [7.947, 2.504, 9.681], [10.939, 9.379, 5.78], [3.361, 8.497, 2.583], [10.479, 10.801, 9.336], [0.36, 5.41, 2.029], [6.195, 10.0, 11.47], [1.543, 10.452, 11.179], [7.205, 5.457, 2.245], [0.005, 0.057, 7.245], [10.757, 4.036, 6.586], [9.641, 3.896, 10.778], [10.148, 1.579, 10.438], [5.312, 11.067, 9.414], [4.867, 3.12, 11.033], [5.553, 0.207, 2.885], [9.207, 6.804, 2.647], [8.782, 5.492, 6.423], [6.133, 10.073, 4.962], [7.552, 1.638, 6.932], [5.797, 9.373, 2.553], [5.22, 5.121, 0.981], [2.353, 11.29, 6.096], [6.238, 5.502, 6.145], [1.322, 4.622, 5.735], [8.281, 7.015, 10.234], [3.94, 10.343, 4.061], [5.159, 7.128, 7.48], [0.178, 7.127, 9.134]]}}, "structure_relaxed_by_dft": {"cubic_cell_side_angstrom": 11.536, "positions_angstrom": {"Al": [[5.199, 3.284, 6.326], [10.998, 8.744, 10.662], [6.06, 1.003, 11.372], [3.556, 5.341, 6.369], [0.17, 0.125, 4.87], [7.14, 8.289, 6.501], [9.787, 8.843, 1.531], [7.449, 3.998, 7.903], [1.908, 1.057, 0.897], [9.49, 2.08, 2.854], [7.452, 6.386, 4.455], [3.171, 0.348, 8.285], [0.763, 3.129, 3.751], [11.06, 7.71, 3.762]], "Hf": [[2.823, 1.046, 3.642], [7.773, 11.058, 1.577], [3.989, 10.683, 0.982], [5.69, 1.846, 8.706], [10.81, 11.321, 0.619], [2.134, 6.188, 3.869], [8.1, 11.454, 9.667], [7.193, 4.77, 10.838], [9.905, 2.195, 7.955], [4.814, 0.602, 5.91], [6.561, 8.72, 9.325], [10.265, 5.041, 4.1], [1.306, 2.228, 6.496], [3.047, 3.465, 8.791], [9.201, 11.046, 6.528], [11.345, 3.062, 0.844], [8.344, 9.166, 3.963], [1.727, 9.262, 4.742], [4.298, 9.495, 7.258], [1.271, 5.46, 10.924], [1.151, 8.278, 1.473], [9.546, 8.458, 8.173], [6.66, 2.92, 1.917], [10.031, 6.155, 0.474], [5.121, 4.806, 3.826], [7.196, 7.706, 0.978], [4.799, 7.788, 4.768], [1.176, 9.527, 8.322], [7.363, 0.733, 4.443], [2.938, 3.774, 1.814], [3.073, 6.821, 8.837], [7.909, 3.517, 5.109], [4.26, 7.835, 0.094], [0.215, 6.94, 6.519], [0.9, 1.065, 9.702], [9.969, 5.35, 8.731]], "Ni": [[5.11, 6.928, 2.425], [5.175, 2.295, 3.959], [9.043, 4.173, 1.744], [9.383, 7.466, 5.508], [9.549, 11.397, 3.707], [1.814, 8.1, 10.617], [2.724, 7.595, 6.421], [6.737, 10.714, 7.314], [8.466, 1.813, 0.518], [3.095, 3.456, 4.681], [5.203, 4.731, 8.509], [3.602, 1.009, 10.527], [7.399, 6.433, 8.256], [11.214, 9.955, 3.094], [0.25, 3.446, 9.39], [10.105, 1.928, 5.326], [2.847, 6.242, 1.429], [8.727, 9.433, 10.965], [3.49, 9.66, 9.822], [5.632, 6.52, 10.018], [1.804, 10.615, 2.36], [4.321, 1.686, 1.424], [2.218, 3.01, 11.103], [3.735, 5.13, 10.721], [0.21, 1.05, 2.678], [1.238, 5.026, 7.928], [7.891, 2.494, 9.762], [10.838, 9.401, 5.678], [3.343, 8.513, 2.609], [10.539, 10.788, 9.35], [0.441, 5.388, 2.068], [6.181, 9.995, 11.443], [1.536, 10.504, 11.108], [7.166, 5.445, 2.297], [0.058, 0.13, 7.255], [10.738, 4.105, 6.552], [9.647, 3.902, 10.756], [10.139, 1.608, 10.416], [5.322, 11.043, 9.384], [4.934, 3.114, 10.978], [5.54, 0.132, 2.919], [9.07, 6.9, 2.758], [8.716, 5.487, 6.457], [6.133, 10.034, 4.957], [7.603, 1.628, 6.964], [5.744, 9.322, 2.511], [5.218, 5.067, 0.984], [2.38, 11.35, 6.084], [6.185, 5.462, 6.226], [1.233, 4.656, 5.578], [8.532, 7.101, 10.256], [3.911, 10.301, 4.119], [5.15, 7.131, 7.513], [0.19, 7.12, 9.082]]}}, "notes_on_the_results": {"why_null": "Values of youngs_modulus_gpa, bulk_modulus_gpa and shear_modulus_gpa that aren't known to be sound are left out."}, "run_times": ["melt and quench on the learned potential PET-MAD-S 1.6, 6 runs (96 to 104 atoms): 3,994 to 4,606 s each on 4 vCPUs (Intel Xeon).", "r²SCAN relaxation in VASP, 6 runs (96 to 104 atoms): 1,181 to 2,527 s each on 16 vCPUs (AMD EPYC, Intel Xeon).", "r²SCAN elastic constants in VASP, 5 runs (96 to 104 atoms): 1,160 to 1,458 s each on 16 vCPUs (AMD EPYC, Intel Xeon).", "r²SCAN elastic constants in VASP, with no result: 1,126 s on 16 vCPUs (AMD EPYC)."]}